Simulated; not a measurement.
{"property": "XPS core-level shifts at a defect", "host": "monoclinic HfO₂", "formula": "HfO2", "space_group": "P2_1/c", "defect": "C on a site of O next to an interstitial H", "symbol": "C_O–H_i(-1)", "charge": -1, "series": ["Core-level shifts of C in monoclinic HfO₂", "Core-level shifts of the host's atoms around a guest on a site of O next to an interstitial H in monoclinic HfO₂"], "method": "Every value is calculated by DFT, and not measured, in the plane-wave PAW program VASP 6.6.1. The cell has 144 sites, on a lattice from r²SCAN in our DFT code, with one mean-value k-point, a cutoff of 410 eV and the PAW files C, H, Hf_sv_GW and O. The start is the lowest state of this charge in an earlier search of many sites, shapes and spins, in r²SCAN and HSE06. Its relaxation is in the meta-GGA r²SCAN, as a closed shell. That state's bonds, charges and core levels are used to choose at most three atoms, within 5.5 Å of the defect. On that structure, r²SCAN, the screened hybrid HSE06 and the GGA PBEsol give each one's binding energy as the difference of two total energies (ΔSCF), without and with a whole core hole. Its electron leaves the cell, the valence electrons relax, and the atoms and the other core electrons are held. The hole has no spin, and there is no spin–orbit coupling. Such an energy holds a constant of the PAW file, so only its shift is given, from a reference in the same supercell. Our own code aligns each cell with the perfect one by its far atoms' core levels, and takes out the potential of a charged defect's images, as Kumagai and Oba's point charges (Phys. Rev. B 89, 195205) in the crystal's calculated static permittivity. Bader charges are from critic2, with the smooth valence density summed in the whole density's basins, so they can differ from all-electron ones. The warm-ups start from neutral atoms' density, which in a charged cell draws a harmless warning from VASP's mixer (BRMIX).", "definitions": "A positive shift is to a higher binding energy. It's that between two peaks of one sample, with one Fermi level, in the limit of few defects. A defect that moves the Fermi level also moves all the peaks together, which isn't counted. A charged defect's own potential is counted, with no screening by free carriers or by a nearby defect of the other sign. The initial-state part is from the Kohn–Sham core level in the ground state, and the screening part is the rest, which is negative where the electrons screen the hole better than at the reference. The final state is the one that an SCF with a closed shell reached, and there are no satellites, widths or intensities. Few atoms lie beside a dilute defect, so a shift doesn't show that its peak could be seen. A small v is a vacancy.", "lab_check": "This method missed its lab check, whose mark was a mean miss of 25%. On 36 shifts of a host's atom with one or two known bonds changed, r²SCAN's mean miss was 0.63 eV, or 56% of the measured shifts' mean size (59% in HSE06 and 52% in PBEsol). Of the 34 that were measured at 0.3 eV or more, it gave 33 the right sign and 1 almost no shift, but it gave the smaller shift of Si–H in silicon the wrong sign. All are lines of O, C, Si, Ge or As, so no metal's line was checked, and none was measured at a lone defect in a bulk crystal. They are of the same bond at a surface, at an interface or in a film, where its strain, screening and charge differ. Our shift was too large in 13 of the 14 where our defect was charged (mostly O–H), and too small in 15 of the 22 where it was neutral. On 6 shifts between two forms of a guest, mostly in heavily doped or implanted samples, r²SCAN's mean miss was 2.55 eV (89%), with every sign right. Most of that miss is from two shifts in SiO₂ between forms of opposite charge, which it made about 2.5 times too large.", "known_error": "In our tests in r²SCAN, a cell about twice as large moved 35 shifts at 16 charged defects by a mean 0.02 eV (1.5% of their mean size) and at most 0.08, and 12 shifts at 6 neutral ones by a mean 0.04 eV (6%) and at most 0.15, at a deep defect in silicon. A cutoff of 600 eV with harder PAW files for the light elements moved 20 shifts by a mean 0.01 eV (0.7%). Like atoms' core levels in the perfect cells differ by up to 0.04 eV, and mostly by under 0.01, so a shift of under 0.1 eV means little. Searching 61 defects again, with three times the random moves, found a lower state at 7 of their 183 stable charges (4%).", "notes": ["H has no core level.", "In our tests on a few gas molecules, this PAW file for Hf, with its frozen core, made Hf 4f shifts from the HfO₂ molecule's line about 0.3 eV (19%) larger than all-electron ΔSCF's in PySCF."], "lines": [{"line": "C 1s", "atom": "C1", "which": "the defect's own C", "neighbours_in_r²SCAN": "1 H at 1.11 Å, 4 Hf at 2.16 to 2.25 Å and 4 O at 2.65 to 2.77 Å", "Bader_charge_in_r²SCAN_e": -1.47, "against": "the line of C_i(+4) in the same crystal", "shift_eV": {"r²SCAN": -11.06, "HSE06": -11.17, "PBEsol": -10.44}, "agreement_between_methods": "The three methods agree on the sign. They span 0.73 eV, or 7% of their mean size.", "parts_in_r²SCAN_eV": {"initial_state": -9.86, "screening": -1.2}, "alignment_and_images_included_in_r²SCAN_eV": -0.94, "reference_sites_in_r²SCAN": [{"neighbours": "4 O at 1.39 to 1.43 Å and 4 Hf at 2.61 to 2.81 Å", "Bader_charge_e": 2.1}]}, {"line": "Hf 4f", "atom": "Hf4", "which": "the Hf whose bonds the defect changes most, or one of several such, which is on or near a site of its own, 2.2 Å from the nearest part of the defect", "neighbours_in_r²SCAN": "6 O at 2.05 to 2.33 Å, 1 C at 2.17 Å and 1 H at 2.17 Å", "Bader_charge_in_r²SCAN_e": 2.54, "against": "the line of Hf in the perfect crystal", "shift_eV": {"r²SCAN": -0.86, "HSE06": -0.88, "PBEsol": -0.81}, "agreement_between_methods": "The three methods agree on the sign. They span 0.07 eV, or 8% of their mean size.", "parts_in_r²SCAN_eV": {"initial_state": -0.65, "screening": -0.21}, "alignment_and_images_included_in_r²SCAN_eV": -0.16, "reference_sites_in_r²SCAN": [{"neighbours": "7 O at 2.04 to 2.25 Å", "Bader_charge_e": 2.65}]}, {"line": "O 1s", "atom": "O11", "which": "of the O at and around the defect, the one with the largest initial-state shift, which is on or near a site of its own, 2.6 Å from the nearest part of the defect", "neighbours_in_r²SCAN": "4 Hf at 2.12 to 2.33 Å and 1 C at 2.65 Å", "Bader_charge_in_r²SCAN_e": -1.35, "against": "the line of O on the same kind of site in the perfect crystal", "shift_eV": {"r²SCAN": -0.46, "HSE06": -0.48, "PBEsol": -0.43}, "shift_from_the_mean_line_of_all_its_sites_eV": {"r²SCAN": -0.22, "HSE06": -0.22, "PBEsol": -0.19}, "agreement_between_methods": "The three methods agree on the sign. They span 0.05 eV, or 11% of their mean size.", "parts_in_r²SCAN_eV": {"initial_state": -0.38, "screening": -0.08}, "alignment_and_images_included_in_r²SCAN_eV": -0.16, "reference_sites_in_r²SCAN": [{"is_this_atom's": true, "share": 0.5, "neighbours": "4 Hf at 2.14 to 2.25 Å", "Bader_charge_e": -1.35, "shift_from_the_mean_eV": 0.24}, {"share": 0.5, "neighbours": "3 Hf at 2.04 to 2.14 Å", "Bader_charge_e": -1.29, "shift_from_the_mean_eV": -0.24}]}], "structure_in_r²SCAN": {"shape": "One C lies on a 4-fold site of O, with 1 H at 1.11 Å, 4 Hf at 2.16 to 2.25 Å and 4 O at 2.65 to 2.77 Å. One H lies between the sites, with 1 C at 1.11 Å, 3 Hf at 2.17 to 2.50 Å and 5 O at 2.18 to 2.59 Å. Those two atoms are 1.11 Å apart. The site of O that holds C is of kind 1 of 2, which has 4 Hf at 2.14 to 2.25 Å in the perfect crystal.", "largest_force_eV_per_Å": 0.02, "triplet_above_the_closed_shell_at_this_structure_and_k_point_eV": 3.4, "nearest_and_most_shifted_atoms": {"columns": "atom, x, y and z (Å from the defect's middle), Bader charge (e), and initial-state shift (eV; C 1s, Hf 4f and O 1s) from its own site in the perfect crystal, or for one of the defect's own atoms from its reference", "rows": ["C1 -0.456 -0.247 0.192 -1.47 -9.86", "H2 0.457 0.247 -0.192 -0.06 –", "Hf3 -2.039 -1.341 1.166 +2.57 -0.47", "Hf4 0.071 1.222 1.705 +2.54 -0.65", "O5 2.287 -0.801 -0.730 -1.30 -0.19", "Hf6 0.502 -1.871 -0.999 +2.57 -0.53", "Hf7 -1.669 0.755 -1.410 +2.56 -0.60", "O8 -0.093 -0.386 -2.474 -1.35 -0.28", "O9 1.702 1.815 -1.675 -1.30 -0.13", "O10 1.838 0.109 1.944 -1.30 -0.23", "O11 -1.068 2.328 -0.003 -1.35 -0.38", "O12 -2.916 -0.708 -0.684 -1.29 -0.32", "O13 -0.995 -0.339 2.913 -1.35 -0.26", "O14 1.277 2.694 0.931 -1.30 -0.20", "O15 -1.039 -3.007 -0.002 -1.35 -0.22", "O16 1.333 -2.570 0.884 -1.29 -0.27", "O17 -3.817 -2.494 0.917 -1.30 -0.32", "O18 1.718 -3.398 -1.707 -1.30 -0.30"]}, "references": {"C_i(+4)": "One C lies between the sites, with 4 O at 1.39 to 1.43 Å and 4 Hf at 2.61 to 2.81 Å. Of the host's other atoms, these have drawn apart: Hf–O from 2.14 to 2.90 Å, O–Hf from 2.16 to 2.97 Å and Hf–O from 2.14 to 2.81 Å."}, "primitive_cell_Å": ["5.1136 0.0000 -0.0068", "0.0000 5.1816 0.0000", "-0.8647 0.0000 5.2237"], "supercell_matrix": [[-1, 2, -1], [1, 2, 1], [2, -1, -1]], "nearest_image_Å": 12.4}, "run_times": ["r²SCAN relaxation in VASP, with core levels and a triplet's single point, 2 runs (145 atoms): 564 to 1,264 s each on 16 vCPUs (AMD EPYC, Intel Xeon).", "r²SCAN relaxation of the perfect cell in VASP, with core levels and Bader charges (144 atoms): 341 s on 16 vCPUs (AMD EPYC).", "r²SCAN single point in VASP, and its Bader charges in critic2, 3 runs (144 to 145 atoms): 246 to 297 s each on 16 vCPUs (AMD EPYC).", "r²SCAN single points without a core hole and with each, in VASP, from a semilocal warm-up, 4 runs (144 to 145 atoms): 415 to 901 s each on 16 vCPUs (AMD EPYC).", "HSE06 single point without a core hole, in VASP, from a semilocal warm-up, 3 runs (144 to 145 atoms): 1,096 to 2,085 s each on 16 vCPUs (AMD EPYC, Intel Xeon).", "HSE06 single point with a core hole, in VASP, from a semilocal warm-up, 7 runs (144 to 145 atoms): 1,064 to 1,752 s each on 16 vCPUs (AMD EPYC, Intel Xeon).", "PBEsol single points without a core hole and with each, in VASP, from a semilocal warm-up, 4 runs (144 to 145 atoms): 272 to 682 s each on 16 vCPUs (AMD EPYC).", "PBEsol single point without a core hole, in VASP, from a semilocal warm-up (144 atoms): 222 s on 16 vCPUs (AMD EPYC)."]}